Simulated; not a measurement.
{"formula": "C10H12O3", "space_group": "P-1", "property": "spin–orbit splittings at the band edges", "method": {"name": "r²SCAN with spin–orbit coupling", "program": "dft", "known_error": "In our tests on 11 semiconductors with no atom heavier than tellurium, r²SCAN's split-off energies were typically 5% under the measured ones (in Carrier and Wei, arXiv:cond-mat/0403409), while its gaps are usually too narrow, and its spin splittings have had only one test against measurement (Sakano et al., arXiv:1205.3005)."}, "notes": ["The bands, and so the gap, were made self-consistent with spin–orbit coupling, with no atom moved.", "The crystal has an inversion, which with time reversal keeps every level twofold, so no band's spins are split.", "Coordinates of k are in the reciprocal axes of the conventional cell.", "The remaining notes are on the crystal's structure and ground state.", "In a crystal of molecules, the gap in r²SCAN+rVV10 was typically 35 to 45% narrower than by G₀W₀ in our tests."], "values": {"r²SCAN_gap_without_the_coupling_eV": 3.76, "r²SCAN_gap_with_the_coupling_eV": 3.76, "valence_top_at": "zone-boundary point k = (0.5, 0.5, 0)", "conduction_bottom_at": "zone-boundary point k = (0, 0.5, 0.5)", "valence_spin_splitting_meV": 0, "valence_spin_splitting_coefficient_α_eV_Å": 0, "conduction_spin_splitting_meV": 0, "conduction_spin_splitting_coefficient_α_eV_Å": 0}, "structure": {"cell": {"a": 6.613, "b": 6.734, "c": 10.554, "alpha": 72.62, "beta": 83.16, "gamma": 67.98}, "sites": [["C", "2i", 0.0286, 0.3034, 0.4106], ["C", "2i", 0.2057, 0.5965, 0.5508], ["C", "2i", 0.2229, 0.8086, 0.1524], ["C", "2i", 0.2714, 0.7122, 0.8238], ["C", "2i", 0.307, 0.403, 0.2771], ["C", "2i", 0.3279, 0.3118, 0.941], ["C", "2i", 0.3431, 0.8761, 0.7412], ["C", "2i", 0.3751, 0.5706, 0.1913], ["C", "2i", 0.4097, 0.489, 0.8568], ["C", "2i", 0.4466, 0.1805, 0.3114], ["H", "2i", 0.0404, 0.1755, 0.3628], ["H", "2i", 0.0556, 0.8222, 0.1804], ["H", "2i", 0.1258, 0.2198, 0.5014], ["H", "2i", 0.1061, 0.756, 0.8634], ["H", "2i", 0.1537, 0.3821, 0.9612], ["H", "2i", 0.23, 0.8806, 0.0452], ["H", "2i", 0.237, 0.0499, 0.7156], ["H", "2i", 0.2677, 0.9107, 0.1995], ["H", "2i", 0.3538, 0.1834, 0.8908], ["H", "2i", 0.3946, 0.0523, 0.3786], ["H", "2i", 0.4132, 0.2288, 0.0358], ["H", "2i", 0.4349, 0.6817, 0.4471], ["O", "2i", 0.0976, 0.4717, 0.3255], ["O", "2i", 0.2737, 0.7478, 0.4691], ["O", "2i", 0.3179, 0.3985, 0.5909]], "relaxed_in": "r²SCAN+rVV10", "starting_structure": "a measured one from the Crystallography Open Database"}, "ground_state": {"method": "r²SCAN+rVV10", "program": "dft", "energy_above_hull_meV_per_atom": 153, "magnetic_order": "none"}, "notes_on_the_results": {"notes": ["Without the coupling, neither edge is a threefold level that lies clear of the other bands, so no split-off energy is given.", "The remaining notes are on the crystal's structure and ground state.", "Its volume ends 6% smaller than in the measured structure from which it began. The calculation leaves out thermal and zero-point expansion."]}, "run_times": {"this_property": ["r²SCAN single point, 2 runs (50 atoms): 6 s (24 k-points) and 15 s (120 k-points) on 16 vCPUs (AMD EPYC).", "r²SCAN single point with band energies, 3 runs (50 atoms, 24 k-points): from 8 s (bands at 30 k-points) to 16 s (bands at 103 k-points) on 16 vCPUs (AMD EPYC), summing to 36 s.", "r²SCAN+SOC single point with band energies (50 atoms, 24 k-points, with a search for the band edges over many further k-points): 24 s on 16 vCPUs (AMD EPYC).", "Together these used 22 vCPU-minutes."]}}